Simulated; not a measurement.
{"formula": "Y2Ga3Al", "space_group": "Fmmm", "property": "orbital make-up of the electronic states", "method": {"name": "r²SCAN, with Löwdin's projections of the states", "program": "our DFT code", "known_error": "In our tests on 61 crystals, our DFT code and VASP agreed within 0.05 eV on a centre and 1 point on a share nine times in ten, but another choice of orbitals often changes a share by 10 to 60% of itself, and typically moves a centre by 0.1 eV, or by 0.3 for an early metal's d and 0.7 for a metal's p."}, "notes": ["Our DFT code projects the states on free atoms' orbitals, made orthogonal by Löwdin's method, and our own script averages over energy, so counts and shares are approximate.", "A shell's centre is the mean energy of the middle 80% of its filled states, over all its element's atoms, and its marks are the means around their 10% and 90% points. Its count includes its share of the bonds, so a formally empty shell has one too.", "Energies are from the Fermi level, and states are counted down to −17 eV. A shell may have gaps between its marks, so its centre is a mean and needn't be a level. Weight in a distant band can pull a mark far out, and the centre too.", "Densities of states are of both spins, and are converged to about 5%, except beside narrow peaks and in dips. Those at the Fermi level are averaged over about 0.1 eV, so beside a steep edge they take in its tail.", "The rest of the states lies in shells that aren't named, such as most elements' outer s, or in no orbital, as between the atoms. Most metals' empty p shells aren't projected on, so their neighbours' counts and shares take in part of that weight.", "The d shell of Y is wide enough to take in part of the neighbours' states, so its weight in the filled states and at the Fermi level can be too high."], "structure": {"cell": {"a": 8.273, "b": 8.417, "c": 14.577}, "sites": [["Y", "8f", 0.25, 0.25, 0.25], ["Y", "8g", 0.247, 0, 0], ["Ga", "8i", 0, 0, 0.1663], ["Ga", "16m", 0, 0.2502, 0.417], ["Al", "8i", 0, 0, 0.3336]], "relaxed_in": "r²SCAN", "starting_structure": "a calculated one from the Alexandria database"}, "values": {"filled_shells": {"Y 4d": {"electrons_per_atom": 2.0, "centre_eV": -1.93, "lower_mark_eV": -6.6, "upper_mark_eV": -0.3}, "Ga 4s": {"electrons_per_atom": 1.0, "centre_eV": -7.21, "lower_mark_eV": -9.2, "upper_mark_eV": -3.6}, "Ga 4p": {"electrons_per_atom": 2.4, "centre_eV": -2.73, "lower_mark_eV": -6.9, "upper_mark_eV": -0.7}, "Al 3p": {"electrons_per_atom": 2.3, "centre_eV": -2.78, "lower_mark_eV": -7.3, "upper_mark_eV": -0.7}}, "states_at_the_fermi_level_per_eV_per_atom": 0.39, "mean_states_per_eV_per_atom_in_ranges_from_the_fermi_level": {"−1.5 to 0 eV": 0.57, "−0.3 to 0 eV": 0.38, "0 to 0.3 eV": 0.37, "0 to 1.5 eV": 0.25}, "shares_at_the_fermi_level_percent": {"Y 4d": 63, "Ga 4p": 23, "Al 3p": 9, "Ga 4s": 2, "the rest": 3}, "states_at_the_fermi_level_per_eV_per_atom_of_its_element": {"Y 4d": 0.74, "Ga 4s": 0.013, "Ga 4p": 0.18, "Al 3p": 0.2}}, "ground_state": {"method": "r²SCAN", "program": "our DFT code", "energy_above_hull_meV_per_atom": 14, "magnetic_order": "none"}, "notes_on_the_results": {"notes": ["Within 1.5 eV of the Fermi level the density of states, per eV and atom and averaged over about 0.1 eV, is highest (0.69) at −0.60 eV. Within 1.5 eV of the Fermi level it is lowest (0.090) at +1.25 eV."]}, "run_times": {"this_property": ["Our DFT code, r²SCAN single point with density of states (12 atoms, 7×7×7 k-mesh, 12×12×12 k-mesh for the density of states): 54 s on 16 vCPUs (AMD EPYC)."]}}